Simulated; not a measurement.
{"formula": "RbNa2B6O10Br", "space_group": "Pnma", "property": "refractive index and optical absorption", "method": {"name": "r²SCAN by independent particles, moved to HSE06's gap, without excitons, local fields, phonons or spin–orbit coupling", "program": "dft", "known_error": "In our tests on 54 crystals with direct gaps over 1.2 eV, it missed the refractive index measured below the gap by 3% on average, while Abbe numbers were about a quarter too high, and absorption near the edge was often only half the measured."}, "notes": ["The onsets share the error of HSE06's gap. In our tests on 19 crystals other than halides to which it gave over 6 eV, HSE06 missed the measured gap, mostly an edge of absorption, by 0.65 eV on average, and was usually too narrow.", "The remaining notes are on the crystal's structure and ground state.", "The gap in r²SCAN is typically 20 to 30% too narrow, by our tests."], "caution": "Some of these results are doubtful; see the notes after them.", "structure": {"cell": {"a": 12.754, "b": 9.521, "c": 8.488}, "sites": [["Rb", "4a", 0, 0, 0], ["Na", "4b", 0, 0, 0.5], ["Na", "4c", 0.2018, 0.25, 0.248], ["B", "4c", 0.17, 0.25, 0.6089], ["B", "4c", 0.4744, 0.25, 0.8021], ["B", "8d", 0.1926, 0.6134, 0.2808], ["B", "8d", 0.235, 0.0116, 0.5333], ["O", "4c", 0.0804, 0.25, 0.7106], ["O", "4c", 0.2692, 0.25, 0.7067], ["O", "8d", 0.0785, 0.6252, 0.3017], ["O", "8d", 0.1719, 0.126, 0.5051], ["O", "8d", 0.2089, 0.4992, 0.1699], ["O", "8d", 0.2468, 0.5932, 0.4274], ["Br", "4c", 0.444, 0.25, 0.2275]], "relaxed_in": "r²SCAN", "starting_structure": "a measured one from the Crystallography Open Database"}, "values": {"refractive_index_at_long_wavelengths": 1.57, "electronic_permittivity": 2.48, "refractive_index_at_589_nm": 1.59, "refractive_index_at_589_nm_by_polarisation": {"along a": 1.58, "along b": 1.59, "along c": 1.59}, "birefringence_at_long_wavelengths": 0.012, "birefringence_at_589_nm": 0.012, "abbe_number": 62, "onset_of_direct_absorption_at_1_per_μm_eV": 6.45, "onset_above_band_gap_eV": 0.06, "onset_of_direct_absorption_at_10_per_μm_eV": 7.25, "direct_absorption_at_589_nm_per_μm": 0, "efficiency_of_an_ideal_solar_cell_0.5_μm_thick_by_direct_absorption_percent": 0.0}, "ground_state": {"method": "r²SCAN", "program": "dft", "energy_above_hull_meV_per_atom": 0, "magnetic_order": "none"}, "notes_on_the_results": {"notes": ["Every transition is moved up by 0.72 eV, which makes the least direct gap 6.39 eV, as in HSE06. That is also its band gap.", "The transition across r²SCAN's least direct gap, at Γ, is allowed: its Kane energy 2|p|²/m is 2.03 eV, as a mean over polarisations (0.32 along a, 1.3 along b and 4.5 along c). That is summed over the 4 transitions within about 0.03 eV of the lowest. Another strong transition lies only 0.12 eV higher, and isn't counted.", "Some polarisation reaches 1 per μm at 6.42 eV, and at 6.53 eV all of them do, a spread of 0.10 eV. By axis, it is first reached at 6.53 eV along a, 6.48 eV along b and 6.42 eV along c.", "Up to 13 eV, the mean ε₂, smoothed by 0.1 eV, has peaks of 2.5 at 9.3 eV, 2.5 at 10.5 eV and 2.3 at 11.2 eV.", "Spin–orbit coupling, which is left out, narrows the least direct gap by 0.14 eV, and may move the onsets by as much."]}, "run_times": {"this_property": ["HSE06 single point with band energies (80 atoms, 4 k-points, bands at 4 k-points): 61 s on 32 vCPUs (Intel Xeon).", "r²SCAN single point with independent-particle optics (80 atoms, 24 k-points, 465 bands, k·p interpolation between the k-points): 2.2 min on 16 vCPUs (Intel Xeon).", "r²SCAN single point with independent-particle optics (80 atoms, 24 k-points, 1 k-point for the optics, 156 empty bands): 82 s on 16 vCPUs (Intel Xeon).", "Together these used 89 vCPU-minutes."]}}